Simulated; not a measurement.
{"formula": "Sc3As2S", "space_group": "Immm", "property": "electron–phonon coupling and superconductivity", "method": {"name": "Harmonic phonons and their coupling to the electrons by linear response in r²SCAN, without spin–orbit coupling, and then the isotropic Eliashberg equations, with an assumed μ* of 0.13, the conventional value (arXiv:cond-mat/9604124), which we take at the phonons' root mean square energy", "program": "dft", "known_error": "In our tests on 39 superconductors it gave 0.3 to 5.5 times the measured transition temperature, and typically 1.3 times, on 20 its λ was typically 1.5 times the value inferred from experiment, and a few metals that hardly superconduct, or don't, got transitions of up to 12 K."}, "notes": ["The mesh of phonons stands for a supercell 11 Å wide. The electrons' smearing of 0.4 eV, with which the phonons were calculated, can hide a weak charge-density wave. For the sums over the Fermi surface, the phonons and their coupling were interpolated onto a much denser mesh.", "A transition temperature of zero means that none was found down to 0.1 K."], "caution": "Some of these results are doubtful; see the notes after them.", "values": {"electron_phonon_coupling_lambda": 0.22, "lambda_by_the_element_that_moves": {"Sc": 0.11, "As": 0.07, "S": 0.04}, "three_lowest_branches_share_of_lambda_percent": 11, "most_strongly_coupled_share_of_the_zone_that_gives_half_of_lambda_percent": 41, "superconducting_temperature_K": 0.0, "superconducting_temperature_at_other_mu_star_K": {"0.10": 0, "0.16": 0}, "superconducting_temperature_anisotropic_K": 0.0, "sommerfeld_coefficient_with_phonon_enhancement_mJ_per_K2_per_mol_of_formula_units": 4.9, "states_of_both_spins_at_fermi_level_per_eV_per_atom": 0.28, "plasma_energy_eV": 4.3, "root_mean_square_fermi_speed_1e6_m_per_s": 0.69, "coupling_weighted_logarithmic_mean_phonon_energy_meV": 25, "coupling_weighted_root_mean_square_phonon_energy_meV": 27, "lambda_times_mean_square_phonon_energy_meV2": 160, "phonon_energy_below_which_half_of_lambda_lies_meV": 27, "highest_phonon_energy_meV": 35}, "structure": {"cell": {"a": 3.814, "b": 5.396, "c": 11.424}, "sites": [["Sc", "2a", 0, 0, 0], ["Sc", "4i", 0, 0, 0.3339], ["As", "4j", 0.5, 0, 0.1668], ["S", "2d", 0.5, 0, 0.5]], "relaxed_in": "r²SCAN", "starting_structure": "a calculated one from the Open Quantum Materials Database"}, "ground_state": {"method": "r²SCAN", "program": "dft", "energy_above_hull_meV_per_atom": 0, "magnetic_order": "none"}, "notes_on_the_results": {"notes": ["With an eighth of the points on the mesh for the Fermi surface, λ comes out within 1%. The full mesh's density of states is within 3% of the converged one. The phonons' own mesh wasn't refined. The phonons were calculated directly at none of the wavevectors that would double the primitive cell, so an instability there could be missed."]}, "run_times": {"this_property": ["r²SCAN single point (6 atoms, 72 k-points): 8 s on 4 vCPUs (Intel Xeon Platinum 8375C).", "r²SCAN single point (6 atoms, 960 k-points): 8 s on 16 vCPUs (AMD EPYC).", "r²SCAN relaxation (6 atoms, 320 k-points, 4 steps): 3 s on one H100 GPU.", "r²SCAN DFPT electron–phonon coupling with its ground state, Boltzmann resistivity and Eliashberg equations (6 atoms, 243 k-points, 9-point q-mesh, 4,608-point fine k- and q-mesh): 1.8 h on 16 vCPUs (Intel Xeon).", "Together these used 29 vCPU-hours and 3 s of an H100."]}}